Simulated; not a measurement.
{"formula": "Rb2Cu3PuF12", "space_group": "P-1", "property": "magnetic ground state among collinear orders", "method": {"name": "r²SCAN+U (U = 1 eV on Pu)", "program": "dft", "known_error": "Our tests don't give its error for the magnetic order of a compound of Np or Pu, and it can choose the wrong order, or give one to a crystal that really has none."}, "notes": ["The moments are spins alone, and a site's is that within a sphere whose radius is about 0.4 of its atom's shortest bond.", "A label such as Cu3 counts that element's sites, in the structure's order.", "The values with spin–orbit coupling rest on a further run, with no atom moved and the spins started along c. All the others leave it out. A small change in an actinide's spin doesn't show that the coupling matters little.", "The crystal's structure is within 0.1 Å of space group C2/m.", "The moments on plutonium are the spins alone, without the orbital moment, which opposes the spin and is usually as large or larger. The real moments on plutonium, and their order, may be quite different, or they may vanish."], "caution": "Some of these results are doubtful; see the notes after them.", "values": {"magnetic_order": "ferrimagnetic", "kind_of_order_is_decided_in_this_method": true, "net_moment_μB_per_formula_unit": 3.0, "magnetisation_T": 0.12, "site_moments_μB": {"Cu3": -0.76, "Cu2": -0.77, "Cu1": 0.73, "Pu": 3.52, "F5": -0.1}, "with_spin_orbit": {"sizes_of_spin_moments_μB": {"Cu": 0.75, "Pu": 3.36}, "net_spin_moment_μB_per_formula_unit": 2.86}, "without_it_on_the_same_k_points": {"sizes_of_spin_moments_μB": {"Cu": 0.75, "Pu": 3.52}, "net_spin_moment_μB_per_formula_unit": 3.0}, "list_of_orders": [{"order": "spins opposed in 2/3 of the Cu–Cu pairs at 3.60 Å, half of the Cu–Pu pairs at 3.97 Å, 2/3 of the Cu–Cu pairs at 6.23 Å, half of the Cu–Pu pairs at 6.45 Å and half at 6.47 Å", "energy_meV_per_magnetic_atom": 0.0}, {"order": "parallel spins", "energy_meV_per_magnetic_atom": 0}, {"order": "the ground state's order (spins opposed in 2/3 of the Cu–Cu pairs at 3.60 Å, 2/3 of the Cu–Pu pairs at 3.97 Å, 2/3 of the Cu–Cu pairs at 6.23 Å, 3/4 of the Cu–Pu pairs at 6.45 Å and half at 6.47 Å)", "energy_meV_per_magnetic_atom": 0.1}, {"order": "Cu opposed to Pu (spins opposed in none of the Cu–Cu pairs at 3.60 Å, all of the Cu–Pu pairs at 3.97 Å, none of the Cu–Cu pairs at 6.23 Å, all of the Cu–Pu pairs at 6.45 Å and all at 6.47 Å)", "energy_meV_per_magnetic_atom": 25}]}, "structure": {"cell": {"a": 7.187, "b": 7.194, "c": 7.947, "alpha": 90.06, "beta": 116.86, "gamma": 119.92}, "sites": [["Rb", "2i", 0.3362, 0.4601, 0.7086], ["Cu", "1a", 0, 0, 0], ["Cu", "1c", 0, 0.5, 0], ["Cu", "1d", 0.5, 0, 0], ["Pu", "1f", 0.5, 0, 0.5], ["F", "2i", 0.0927, 0.2959, 0.0003], ["F", "2i", 0.2407, 0.6459, 0.3357], ["F", "2i", 0.2717, 0.1244, 0.3404], ["F", "2i", 0.276, 0.0799, 0.9725], ["F", "2i", 0.3, 0.7013, 1], ["F", "2i", 0.3093, 0.8769, 0.6614]], "relaxed_in": "r²SCAN+U (U = 1 eV on Pu)", "starting_structure": "a calculated one from the Alexandria database"}, "ground_state": {"method": "r²SCAN+U", "program": "dft", "energy_above_hull_meV_per_atom": 62}, "notes_on_the_results": {"notes": ["By their coarse meshes of k-points, the list's energies can be several meV off.", "The crystal's relaxation began in space group R-3m with 18 atoms in the primitive cell, and didn't keep that symmetry.", "Spins are opposed in all of the Cu1–Cu3 pairs at 3.59 Å and in all of the Cu1–Cu2 pairs at 3.60 Å. The pairs that F bridges at over 140° are Cu–F–Cu at 3.60 Å (142 to 144°), 2/3 opposed.", "This is the lowest state found from 15 collinear starts. The list's distances and energies, per Cu or Pu atom, are from rougher runs with fewer k-points, on the structure relaxed from parallel spins. With the two compared states relaxed and with the full k-points, this state lies 28 meV per Cu or Pu atom below parallel spins. The order that is lowest in the list has no final run to set against this one, so the pattern of the opposed spins is in doubt. The list leaves out further states, from +0.2 up.", "This order ends lower than in the list, after a relaxation that shifts atoms by up to 0.04 Å.", "The electrons with a U may settle in several states, and this is the lowest that a search found in this cell. The orbitals with a U have less symmetry than the starting structure, and the atoms were free to follow. An order of f orbitals can distort a crystal far more here than it really does. A run that starts from free atoms' orbitals, with high parallel spins, ends instead in another insulating state. That lies 5 meV per atom above the lowest state that a search of the orbitals finds, with both on a starting guess that a learned potential had relaxed and DFT hadn't.", "The crystal has moments on Cu, which has no U, and in our tests on such compounds the gap in r²SCAN+U was typically a third of HSE06's."]}}